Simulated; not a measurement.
{"material": "amorphous SiO₂/largely crystalline HfO₂ with an oxide layer of 50% Mo and 50% Ta", "family": "dipole layers between amorphous silica and largely crystalline hafnia", "design": {"dopant": "Mo", "codopant": "Ta", "share": 50}, "added_cations_1e14_per_cm2": {"Mo": 3.63, "Ta": 3.63}, "method": "Learned potentials made this structure. NEP89 quenched the two films, and PET-MAD relaxed them, and then, with every mass set to 25 u, melted the middle of the stack at 5000 K, held it at 3200 K for 4.5 ps, cooled it to 1400 K in 9 ps and then to 100 K, and relaxed it. r²SCAN at 500 eV (PAW, Γ point, dipole correction) then relaxed it for up to 12 steps, towards 0.12 eV/Å. Atoms tagged 0 stayed where the potentials put them, and those tagged 2 moved as one body. The undoped stacks' and crystalline oxides' values were calculated beforehand in the DFT code, with the same PAW files. A threshold shift is the vacuum step of a blank, which is the same stack with a layer of HfO₂, less this stack's.", "check_against_measurements": "This method missed its check: for six elements, differences between mean shifts were 0.32 V off, where 0.25 was allowed and predicting no change gives 0.44. That supports a large change's direction, and not its size. The other quantities are unchecked. No measured shift was compared for Mo.", "limits": "There is no silicon channel, gate metal or fixed charge, and the layer was put at the interface by hand. The potentials have no explicit long-range electrostatics. PET-MAD's energies favour large dipoles more than r²SCAN's do, so it probably exaggerates differences between layers. The slab's free faces can set its gap. The melt's height is fixed by an assumed volume for each oxide, which the added thickness mostly repeats.", "note": "This is one small glass. Its step scatters from glass to glass by 0.6 to 1.2 V, depending on the layer, so only the mean of many is a prediction. A state's shares are as the DFT code divides it among the atoms, and another division would give other shares.", "zero_of_the_shifts": "The blank only adds HfO₂ to HfO₂, which should shift nothing, yet its vacuum step lies 0.26 ± 0.05 V from that of the stack with no layer, for an unknown cause. So the zero of these shifts is unsure by about that much, and those from the blank were mostly more negative than the measured ones.", "threshold_shift_of_all_cells_V": {"mean": -0.344, "standard_error": 0.074, "cells": 125, "mean_from_the_stack_with_no_layer": -0.078}, "r2SCAN": {"vacuum_step_hafnia_less_silica_eV": -1.417, "slab_gap_eV": 2.104, "highest_filled_state_shares": {"O": 0.94, "Si": 0.0, "Hf": 0.04, "Ta": 0.01, "Mo": 0.01}, "lowest_empty_state_shares": {"O": 0.4, "Si": 0.01, "Hf": 0.01, "Ta": 0.03, "Mo": 0.55}, "threshold_shift_V": -0.586, "largest_force_left_eV_per_angstrom": 0.108, "dopants": {"Mo": {"effective_coordination_number": 4.03, "oxygen_bond_angstrom": 1.788, "share_of_its_oxygens_on_Si": 0.11, "share_of_its_oxygens_on_Hf": 0.61}, "Ta": {"effective_coordination_number": 5.42, "oxygen_bond_angstrom": 1.952, "share_of_its_oxygens_on_Si": 0.3, "share_of_its_oxygens_on_Hf": 0.35}}, "Si_O_Si_bridges": 44, "oxygens_on_one_Si": 8, "O_O_bonds": 0}, "structure_from_the_learned_potentials": {"cell_angstrom": [10.5, 10.5, 31.0], "elements": "O O Si O Si Si Si O O O O Si O O O O O O O Si O Si O Si O Si Si O O Si O Si O O O O O Si O O Si O Si Si O O Si O O O O Si Si O O O Si O Si O O O O O O O O Si O Si Si O Hf O O Hf O Hf O O Hf O Hf O O O O O Hf Hf O O Hf O O O O Hf O O Hf O O O O O O O Hf Hf O O O O Hf O Hf O Hf Hf O O Hf Hf Hf O O Hf O O Hf O Hf O O O O Hf O Hf O O O O Ta O Ta O O O O O Mo Ta O O Ta O O O O O O O O O O O O O Mo Mo Mo O", "tags": "011100011011011010010101011011011011110001000101111110110001100010011101221111111222212112211211212112111122122121222221122211212222211122112121111111111111111111111111111111", "positions_angstrom": [[1.367, 3.552, 9.268], [0.049, 5.228, 11.15], [6.778, 4.965, 9.865], [4.941, 4.219, 12.607], [2.68, 0.043, 7.473], [1.785, 3.06, 7.772], [7.221, 2.867, 6.157], [4.681, 10.072, 12.563], [9.056, 10.33, 11.039], [1.906, 1.447, 7.705], [7.219, 8.596, 11.449], [4.332, 8.474, 12.435], [5.672, 4.278, 8.86], [1.41, 9.393, 14.798], [5.544, 7.454, 12.824], [3.459, 10.0, 8.819], [0.774, 1.289, 14.001], [0.466, 3.497, 6.847], [2.461, 7.602, 8.799], [1.066, 2.75, 13.424], [6.526, 1.433, 5.756], [2.814, 8.645, 14.819], [8.234, 2.994, 7.509], [7.511, 10.004, 10.748], [9.153, 5.465, 6.779], [6.753, 7.099, 11.793], [7.803, 3.462, 15.38], [6.089, 9.77, 6.99], [6.414, 0.642, 10.99], [5.233, 0.99, 12.02], [8.081, 5.749, 9.098], [10.312, 9.286, 11.041], [0.675, 2.815, 11.821], [5.876, 3.805, 6.37], [3.182, 0.917, 16.553], [9.941, 7.736, 11.287], [6.078, 6.229, 10.609], [1.14, 4.023, 10.82], [10.291, 7.312, 8.092], [7.688, 7.738, 7.568], [4.943, 3.433, 7.681], [8.497, 1.982, 15.489], [8.811, 6.591, 7.9], [9.366, 3.856, 6.627], [3.839, 0.305, 6.325], [3.803, 8.295, 10.93], [5.399, 0.698, 6.722], [2.675, 4.382, 11.274], [8.075, 6.235, 12.203], [3.213, 3.804, 16.737], [3.103, 8.01, 13.377], [9.71, 6.34, 12.043], [6.413, 3.511, 12.609], [5.242, 8.067, 8.78], [7.065, 3.867, 11.112], [0.248, 3.808, 14.296], [3.756, 8.474, 9.351], [8.5, 3.417, 5.238], [6.584, 8.789, 8.157], [4.048, 1.989, 11.485], [10.172, 6.396, 13.609], [1.533, 9.385, 7.177], [3.312, 3.668, 7.47], [7.314, 9.8, 9.206], [6.08, 1.948, 13.029], [0.505, 9.265, 9.569], [5.182, 1.82, 7.912], [0.372, 10.244, 13.9], [9.393, 10.09, 14.588], [3.591, 3.416, 12.212], [1.046, 8.33, 8.356], [0.618, 9.765, 12.361], [8.466, 9.72, 24.228], [4.968, 0.656, 25.755], [6.703, 6.254, 20.269], [1.463, 0.251, 20.355], [3.875, 5.834, 20.36], [2.742, 8.191, 18.201], [8.868, 4.217, 22.095], [5.177, 6.992, 22.212], [10.022, 2.488, 21.775], [10.213, 5.588, 23.947], [1.461, 4.469, 24.232], [3.216, 0.332, 23.944], [3.214, 5.58, 23.937], [8.866, 3.092, 18.055], [10.216, 0.338, 23.936], [8.193, 1.622, 21.752], [10.318, 5.519, 21.252], [6.716, 7.056, 25.329], [1.464, 0.654, 25.756], [10.114, 6.81, 16.617], [4.829, 10.359, 20.456], [1.461, 3.096, 25.706], [0.573, 4.433, 17.186], [4.615, 9.52, 22.175], [4.96, 3.098, 25.71], [3.373, 2.388, 18.135], [3.213, 3.054, 23.75], [7.896, 0.857, 18.007], [6.39, 2.689, 21.603], [8.463, 5.908, 25.762], [5.271, 6.03, 18.039], [1.536, 1.758, 21.723], [1.369, 4.315, 22.135], [5.009, 3.468, 18.845], [10.214, 8.311, 23.75], [6.714, 8.309, 23.746], [6.968, 7.726, 21.692], [10.215, 7.058, 25.334], [4.965, 5.907, 25.751], [3.648, 8.593, 20.04], [10.216, 3.062, 23.749], [4.585, 1.665, 21.542], [3.216, 7.053, 25.325], [3.215, 8.306, 23.741], [10.216, 1.804, 25.33], [6.716, 0.337, 23.938], [6.716, 1.802, 25.334], [3.06, 3.181, 21.578], [8.891, 6.898, 21.805], [8.466, 0.655, 25.756], [1.465, 9.72, 24.228], [3.215, 1.803, 25.334], [10.294, 8.393, 21.434], [4.966, 4.114, 22.024], [8.464, 8.35, 25.702], [3.413, 7.598, 21.774], [4.964, 8.348, 25.699], [8.467, 3.096, 25.704], [4.964, 4.465, 24.231], [6.716, 5.584, 23.94], [8.465, 4.472, 24.234], [6.496, 10.438, 15.737], [8.515, 9.482, 22.061], [1.26, 6.936, 21.744], [1.467, 8.348, 25.7], [4.966, 9.719, 24.228], [1.036, 8.818, 19.703], [8.145, 0.057, 20.247], [1.467, 5.907, 25.758], [10.236, 6.533, 19.466], [6.71, 3.058, 23.753], [7.053, 3.715, 19.909], [8.305, 0.14, 16.11], [6.423, 1.245, 19.975], [10.112, 8.028, 18.146], [10.073, 0.904, 20.242], [5.3, 1.427, 17.631], [9.081, 8.857, 19.67], [10.398, 3.733, 20.115], [2.636, 6.266, 18.015], [5.363, 5.302, 19.572], [6.842, 2.565, 18.318], [1.877, 5.661, 15.144], [4.653, 5.735, 15.433], [10.398, 5.496, 15.26], [8.757, 4.7, 15.753], [2.681, 3.029, 13.502], [8.859, 9.135, 17.101], [7.308, 3.904, 13.892], [3.052, 7.752, 16.126], [6.698, 3.397, 16.606], [1.074, 1.819, 18.049], [2.548, 3.336, 19.67], [1.083, 8.886, 17.374], [4.11, 9.681, 14.979], [6.53, 9.201, 20.341], [3.196, 0.628, 19.392], [1.37, 9.644, 22.06], [4.704, 0.015, 16.481], [0.086, 3.262, 18.343], [3.233, 5.573, 16.312], [4.548, 9.261, 17.69]]}, "structure_after_r2SCAN": {"cell_angstrom": [10.5, 10.5, 31.0], "elements": "O O Si O Si Si Si O O O O Si O O O O O O O Si O Si O Si O Si Si O O Si O Si O O O O O Si O O Si O Si Si O O Si O O O O Si Si O O O Si O Si O O O O O O O O Si O Si Si O Hf O O Hf O Hf O O Hf O Hf O O O O O Hf Hf O O Hf O O O O Hf O O Hf O O O O O O O Hf Hf O O O O Hf O Hf O Hf Hf O O Hf Hf Hf O O Hf O O Hf O Hf O O O O Hf O Hf O O O O Ta O Ta O O O O O Mo Ta O O Ta O O O O O O O O O O O O O Mo Mo Mo O", "tags": "011100011011011010010101011011011011110001000101111110110001100010011101221111111222212112211211212112111122122121222221122211212222211122112121111111111111111111111111111111", "positions_angstrom": [[1.367, 3.552, 9.268], [0.129, 5.306, 11.092], [6.79, 4.984, 9.852], [5.067, 4.344, 12.552], [2.68, 0.043, 7.473], [1.785, 3.06, 7.772], [7.221, 2.867, 6.157], [4.829, 10.173, 12.486], [9.134, 10.399, 11.006], [1.906, 1.447, 7.705], [7.304, 8.652, 11.439], [4.432, 8.583, 12.415], [5.672, 4.278, 8.86], [1.416, 9.512, 14.79], [5.617, 7.53, 12.792], [3.459, 10.0, 8.819], [0.954, 1.406, 14.003], [0.466, 3.497, 6.847], [2.461, 7.602, 8.799], [1.3, 2.854, 13.437], [6.526, 1.433, 5.756], [2.914, 8.982, 14.839], [8.234, 2.994, 7.509], [7.596, 10.056, 10.726], [9.153, 5.465, 6.779], [6.835, 7.154, 11.779], [8.091, 3.697, 15.275], [6.089, 9.77, 6.99], [6.598, 0.77, 10.993], [5.378, 1.104, 11.973], [8.081, 5.749, 9.098], [10.38, 9.361, 11.048], [0.791, 2.936, 11.872], [5.876, 3.805, 6.37], [3.586, 1.713, 16.37], [10.006, 7.826, 11.317], [6.138, 6.265, 10.615], [1.221, 4.092, 10.804], [10.291, 7.312, 8.092], [7.688, 7.738, 7.568], [4.943, 3.433, 7.681], [8.774, 2.223, 15.31], [8.811, 6.591, 7.9], [9.366, 3.856, 6.627], [3.839, 0.305, 6.325], [3.82, 8.352, 10.942], [5.399, 0.698, 6.722], [2.775, 4.45, 11.204], [8.171, 6.301, 12.193], [3.618, 4.356, 16.809], [3.259, 8.244, 13.462], [9.802, 6.406, 12.009], [6.528, 3.613, 12.59], [5.242, 8.067, 8.78], [7.15, 3.903, 11.075], [0.652, 3.975, 14.369], [3.756, 8.474, 9.351], [8.5, 3.417, 5.238], [6.584, 8.789, 8.157], [4.234, 2.11, 11.365], [10.381, 6.475, 13.525], [1.533, 9.385, 7.177], [3.312, 3.668, 7.47], [7.314, 9.8, 9.206], [6.158, 2.066, 13.038], [0.505, 9.265, 9.569], [5.182, 1.82, 7.912], [0.46, 10.395, 13.839], [9.464, 10.281, 14.453], [3.747, 3.512, 12.116], [1.046, 8.33, 8.356], [0.732, 9.905, 12.308], [9.061, 10.348, 24.216], [5.563, 1.283, 25.744], [7.306, 6.719, 20.4], [2.011, 0.993, 20.328], [4.476, 6.276, 20.419], [3.056, 8.689, 18.34], [9.467, 4.839, 22.073], [5.776, 7.557, 22.262], [10.564, 3.09, 21.797], [10.808, 6.215, 23.935], [2.056, 5.096, 24.22], [3.811, 0.96, 23.932], [3.809, 6.207, 23.926], [9.27, 3.34, 18.107], [10.811, 0.965, 23.924], [8.753, 2.197, 21.815], [10.909, 6.12, 21.209], [7.31, 7.683, 25.317], [2.058, 1.282, 25.745], [10.379, 7.057, 16.503], [5.411, 10.852, 20.392], [2.056, 3.724, 25.695], [0.904, 4.711, 17.17], [5.172, 10.108, 22.135], [5.555, 3.725, 25.699], [3.883, 2.884, 18.142], [3.808, 3.681, 23.738], [8.212, 1.202, 17.791], [6.949, 3.212, 21.614], [9.058, 6.535, 25.751], [5.989, 6.546, 18.128], [2.08, 2.412, 21.774], [1.962, 4.954, 22.106], [5.512, 3.955, 18.779], [10.809, 8.938, 23.738], [7.309, 8.936, 23.734], [7.586, 8.244, 21.72], [10.81, 7.685, 25.323], [5.56, 6.534, 25.74], [4.376, 9.008, 19.958], [10.811, 3.689, 23.737], [5.142, 2.238, 21.452], [3.81, 7.68, 25.313], [3.81, 8.933, 23.73], [10.811, 2.432, 25.318], [7.311, 0.964, 23.927], [7.311, 2.43, 25.322], [3.645, 3.808, 21.572], [9.546, 7.522, 21.765], [9.061, 1.282, 25.744], [2.06, 10.347, 24.216], [3.81, 2.43, 25.323], [10.984, 9.033, 21.39], [5.584, 4.661, 22.044], [9.059, 8.977, 25.69], [4.05, 8.157, 21.759], [5.559, 8.975, 25.688], [9.062, 3.724, 25.692], [5.559, 5.092, 24.22], [7.311, 6.211, 23.928], [9.06, 5.099, 24.222], [6.634, 10.821, 15.559], [9.144, 10.068, 22.045], [1.871, 7.55, 21.676], [2.062, 8.975, 25.689], [5.561, 10.346, 24.216], [1.86, 9.554, 19.825], [8.748, 0.568, 20.306], [2.062, 6.534, 25.746], [10.772, 7.088, 19.385], [7.305, 3.685, 23.741], [7.52, 4.202, 19.877], [8.448, 0.427, 16.005], [7.038, 1.723, 19.976], [10.26, 8.331, 17.952], [10.577, 1.602, 20.198], [5.685, 1.747, 17.693], [9.771, 9.488, 19.588], [10.907, 4.31, 20.067], [3.176, 6.744, 18.132], [5.993, 5.77, 19.622], [7.23, 2.94, 18.284], [2.193, 6.031, 15.15], [4.989, 6.364, 15.589], [10.742, 5.695, 15.195], [9.068, 4.917, 15.624], [2.916, 3.054, 13.424], [8.917, 9.344, 16.974], [7.456, 4.066, 13.825], [3.169, 8.195, 16.203], [7.051, 3.686, 16.544], [1.609, 2.202, 18.182], [3.067, 3.793, 19.687], [1.244, 9.233, 17.5], [4.048, 10.179, 14.941], [7.151, 9.694, 20.369], [3.77, 1.122, 19.385], [1.868, 10.361, 22.097], [4.898, 0.54, 16.308], [0.49, 3.586, 18.396], [3.535, 6.098, 16.378], [4.643, 9.797, 17.505]]}, "run_times": ["melt and quench of 2 cells with the learned potential PET-MAD, 64 runs (174 atoms): 3,138 to 5,772 s each on 4 vCPUs (AMD EPYC, Intel Xeon).", "r²SCAN relaxation, 128 runs (174 atoms): 139 to 947 s each on 16 vCPUs (AMD EPYC, Intel Xeon).", "HSE06 single point, 4 runs (174 atoms): 534 to 1,585 s each on 16 vCPUs (AMD EPYC, Intel Xeon)."]}